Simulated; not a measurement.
{"formula": "HfTaMn4", "space_group": "P-6m2", "property": "plasma frequency and Fermi velocity", "method": {"name": "r²SCAN", "program": "The DFT code and BoltzTraP2 26.3.1", "known_error": "In our tests on 28 metals, its plasma frequencies missed the measured ones by 13% in the median and were mostly too high, most of all in the magnets Fe and FeSn, at 1.7 and 2.6 times the measured."}, "notes": ["BoltzTraP2 interpolated the bands from 684 irreducible k-points. The sums over the Fermi surface are at 300 K, without spin–orbit coupling, averaged over magnetic domains. The plasma frequency is Drude's, unscreened. All electrons are taken to have one mean free path λ, which isn't calculated. Correlations that make electrons heavier are left out.", "These are the figures of the magnetic order that is given, and can change much with that order.", "The remaining notes are on the crystal's structure and ground state.", "A non-collinear magnetic order, of which none was calculated, may be lower.", "r²SCAN can give a metal moments that are too large, or that the real one lacks, and can choose the wrong order."], "caution": "The crystal's structure or ground state is in some doubt; see the notes after the results.", "values": {"plasma_frequency_eV": 1.54, "rms_fermi_velocity_1e5_m_per_s": 1.63, "resistivity_times_mean_free_path_1e-16_ohm_m2": 37.5, "lowest_plasma_frequency_eV": 1.13, "highest_plasma_frequency_eV": 2.13, "resistivity_times_mean_free_path_along_best_axis_1e-16_ohm_m2": 20.1, "resistivity_times_mean_free_path_along_worst_axis_1e-16_ohm_m2": 66.3}, "structure": {"cell": {"a": 5.065, "c": 8.105}, "sites": [["Hf", "2g", 0, 0, 0.1862], ["Ta", "2h", "1/3", "2/3", 0.3251], ["Mn", "2i", "2/3", "1/3", 0.2508], ["Mn", "3j", 0.4948, 0.5052, 0], ["Mn", "3k", 0.8369, 0.1631, 0.5]], "relaxed_in": "r²SCAN", "starting_structure": "a calculated one, made by putting other elements into a structure from the Materials Project or the Crystallography Open Database and relaxing it with the learned potential PET-OMat"}, "ground_state": {"method": "r²SCAN", "program": "dft", "energy_above_hull_meV_per_atom": 2, "magnetic_order": "antiferromagnetic"}, "notes_on_the_results": {"notes": ["The plasma frequency is 1.13 eV in the ab plane and 2.13 along c, with a root mean square of 1.54. On their own k-mesh, these sums have 0.51 states per eV and atom at the Fermi level.", "The resistivity times λ is 66.3 × 10⁻¹⁶ Ω m² in the ab plane and 20.1 along c, with a harmonic mean of 37.5.", "The remaining notes are on the crystal's structure and ground state.", "In its magnetic order, a distortion strains the crystal by up to 1.2% and shifts atoms by up to 0.06 Å, which is averaged out in the structure that is given."]}, "run_times": {"this_property": ["r²SCAN single point with band energies, 12 runs (24 atoms, 240 k-points, spin-polarised): from 69 s (bands at 52 k-points) to 3.0 min (bands at 275 k-points) on 16 vCPUs (AMD EPYC), summing to 27 min.", "BoltzTraP2, band interpolation and Boltzmann transport, 4 runs (24 atoms, 28 bands): from 5 s (52 irreducible k-points) to 11 s (684 irreducible k-points) on 4 vCPUs (AMD EPYC), summing to 28 s.", "Together these used 7.3 vCPU-hours."]}}